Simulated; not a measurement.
{"formula": "AgMgGe2O6", "space_group": "C2/c", "property": "orbital make-up of the electronic states", "method": {"name": "r²SCAN, with Löwdin's projections of the states", "program": "our DFT code", "known_error": "In our tests on 61 crystals, our DFT code and VASP agreed within 0.05 eV on a centre and 1 point on a share nine times in ten, but another choice of orbitals often changes a share by 10 to 60% of itself, and typically moves a centre by 0.1 eV, or by 0.3 for an early metal's d and 0.7 for a metal's p."}, "notes": ["Our DFT code projects the states on free atoms' orbitals, made orthogonal by Löwdin's method, and our own script averages over energy, so counts and shares are approximate.", "A shell's centre is the mean energy of the middle 80% of its filled states, over all its element's atoms, and its marks are the means around their 10% and 90% points. Its count includes its share of the bonds, so a formally empty shell has one too.", "What a shell has below the lowest energy that is counted, as in the 2s bands of N, O and F, is left out, so its count can be short.", "Energies are from the valence-band top, and states are counted down to −12 eV, or −17 for Ge 4s. A shell may have gaps between its marks, so its centre is a mean and needn't be a level. Weight in a distant band can pull a mark far out, and the centre too.", "The shares of the highest filled and the lowest empty state are means over any states that are degenerate with them. Those within 0.3 eV can differ, since a flatter band nearby can outweigh that state.", "The rest of the states lies in shells that aren't named, such as most elements' outer s, or in no orbital, as between the atoms. Most metals' empty p shells aren't projected on, so their neighbours' counts and shares take in part of that weight.", "The remaining notes are on the crystal's structure and ground state.", "r²SCAN can choose the wrong magnetic order, or give one to a crystal that really has none."], "caution": "The crystal's structure or ground state is in some doubt; see the notes after the results.", "values": {"filled_shells": {"Ag 4d": {"electrons_per_atom": 9.4, "centre_eV": -2.93, "lower_mark_eV": -5.1, "upper_mark_eV": -0.7}, "Ge 4s": {"electrons_per_atom": 0.5, "centre_eV": -8.17, "lower_mark_eV": -9.1, "upper_mark_eV": -5.6}, "Ge 4p": {"electrons_per_atom": 1.0, "centre_eV": -5.01, "lower_mark_eV": -6.8, "upper_mark_eV": -2.5}, "O 2p": {"electrons_per_atom": 5.1, "centre_eV": -3.39, "lower_mark_eV": -6.5, "upper_mark_eV": -1.1}}, "shares_within_0.3_eV_of_the_valence_band_top_percent": {"O 2p": 59, "Ag 4d": 37, "Ge 4p": 1, "the rest": 3}, "shares_within_0.3_eV_of_the_conduction_band_bottom_percent": {"Ag 4d": 47, "O 2p": 46, "Ge 4p": 2, "the rest": 5}, "shares_of_the_highest_filled_state_percent": {"O 2p": 58, "Ag 4d": 37, "Ge 4p": 1, "the rest": 3}, "shares_of_the_lowest_empty_state_percent": {"O 2p": 46, "Ag 4d": 46, "Ge 4p": 2, "Ge 4s": 1, "the rest": 6}}, "structure": {"cell": {"a": 9.822, "b": 9.718, "c": 5.148, "beta": 101.56}, "sites": [["Ag", "4e", 0, 0.0961, 0.25], ["Mg", "4e", 0, 0.7248, 0.25], ["Ge", "8f", 0.1983, 0.4093, 0.2954], ["O", "8f", 0.1141, 0.279, 0.1097], ["O", "8f", 0.1203, 0.1099, 0.6416], ["O", "8f", 0.1485, 0.4336, 0.6102]], "relaxed_in": "r²SCAN", "starting_structure": "a calculated one from the Alexandria database"}, "ground_state": {"method": "r²SCAN", "program": "our DFT code", "energy_above_hull_meV_per_atom": 85, "magnetic_order": "antiferromagnetic"}, "notes_on_the_results": {"notes": ["The remaining notes are on the crystal's structure and ground state.", "Without a U, the gap in r²SCAN of a compound with moments on an open d shell can be several times too narrow."]}, "run_times": {"this_property": ["Our DFT code, r²SCAN single point with density of states (40 atoms, 54 k-points, 396-point k-mesh for the density of states, spin-polarised): 2.4 min on 16 vCPUs (AMD EPYC)."]}}